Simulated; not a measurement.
{"formula": "KGdZnSe3", "space_group": "Cmcm", "property": "effective masses", "method": {"name": "r²SCAN+rVV10 without spin–orbit coupling or phonons, as the bare bands' conductivity masses, averaged over each edge's carriers at 300 K", "program": "The DFT code and BoltzTraP2 26.3.1"}, "notes": ["A carrier's mass is the harmonic mean over directions.", "The distance to the next band is the least at one k-point, among the states within 0.1 eV of the edge.", "Spin–orbit coupling on its heavy atoms can change the masses markedly.", "The moments are held in their order, which a real crystal may have lost at 300 K. Another order, even of nearly the same energy, can halve or double a heavy mass.", "The remaining notes are on the crystal's structure and ground state.", "The gap in r²SCAN+rVV10 is typically 20 to 30% too narrow, by our tests.", "r²SCAN+rVV10 can choose the wrong magnetic order, or give one to a crystal that really has none."], "caution": "Some of these results are doubtful; see the notes after them.", "values": {"electron_mass_mₑ": 4.6, "electron_masses_by_direction_mₑ": {"along a": 3.0, "along c": 4.7, "along b": 9.3}, "electron_density_of_states_mass_mₑ": 3.9, "effective_density_of_conduction_states_at_300_K_per_cm3": 1.9e+20, "distance_to_the_next_conduction_band_of_its_spin_eV": 0.0, "hole_mass_mₑ": 0.74, "hole_masses_by_direction_mₑ": {"along a": 0.29, "along b": 2.5, "along c": 4.7}, "hole_density_of_states_mass_mₑ": 1.3, "effective_density_of_valence_states_at_300_K_per_cm3": 3.9e+19, "distance_to_the_next_valence_band_of_its_spin_eV": 0.0}, "structure": {"cell": {"a": 4.128, "b": 14.38, "c": 10.968}, "sites": [["K", "4c", 0, 0.2537, 0.25], ["Gd", "4a", 0, 0, 0], ["Zn", "4c", 0, 0.5381, 0.25], ["Se", "4c", 0, 0.9339, 0.25], ["Se", "8f", 0, 0.3694, 0.5655]], "relaxed_in": "r²SCAN+rVV10", "starting_structure": "a calculated one from the Alexandria database"}, "ground_state": {"method": "r²SCAN+rVV10", "program": "dft", "energy_above_hull_meV_per_atom": 19, "magnetic_order": "antiferromagnetic"}, "notes_on_the_results": {"notes": ["HSE06 puts a band edge in another valley, so the masses may differ from these.", "The magnetic cell is twice as large as the crystal's primitive cell. That folds the bands, so the next band can be the same one, brought from another wavevector."], "on_the_method": {"known_error": "We have no test on magnets or on bands as narrow as its electrons', whose masses depend strongly on the functional, and whose real carriers often hop as small polarons."}}, "run_times": {"this_property": ["r²SCAN+rVV10 single point with band energies, 8 runs (24 atoms, 72 k-points, spin-polarised): from 57 s (bands at 32 k-points) to 4.7 min (bands at 160 k-points) on 16 vCPUs, summing to 28 min.", "BoltzTraP2, band interpolation and Boltzmann transport (24 atoms, 44 bands, 713 irreducible k-points): 25 s on 4 vCPUs (AMD EPYC).", "Together these used 7.6 vCPU-hours."]}}